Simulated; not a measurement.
{"formula": "SrMgB12", "space_group": "P4/mmm", "property": "refractive index and optical absorption", "method": {"name": "r²SCAN by independent particles, moved to HSE06's gap, without excitons, local fields, phonons or spin–orbit coupling", "program": "dft", "known_error": "In our tests on 54 crystals with direct gaps over 1.2 eV, it missed the refractive index measured below the gap by 3% on average, while Abbe numbers were about a quarter too high, and absorption near the edge was often only half the measured."}, "caution": "Some of these results are doubtful; see the notes after them.", "values": {"refractive_index_at_long_wavelengths": 2.8, "electronic_permittivity": 7.87, "refractive_index_at_589_nm": 3.06, "refractive_index_at_589_nm_by_polarisation": {"across c": 3.06, "along c": 3.05}, "birefringence_at_long_wavelengths": 0.01, "birefringence_at_589_nm": 0.014, "abbe_number": null, "onset_of_direct_absorption_at_1_per_μm_eV": 2.49, "onset_above_band_gap_eV": 1.75, "onset_of_direct_absorption_at_10_per_μm_eV": 3.3, "direct_absorption_at_589_nm_per_μm": 0.32, "efficiency_of_an_ideal_solar_cell_0.5_μm_thick_by_direct_absorption_percent": 4.5}, "structure": {"cell": {"a": 4.146, "c": 8.28}, "sites": [["Sr", "1a", 0, 0, 0], ["Mg", "1b", 0, 0, 0.5], ["B", "2h", 0.5, 0.5, 0.103], ["B", "2h", 0.5, 0.5, 0.4007], ["B", "8t", 0.2022, 0.5, 0.2537]], "relaxed_in": "r²SCAN", "starting_structure": "a calculated one from the Alexandria database"}, "ground_state": {"method": "r²SCAN", "program": "dft", "energy_above_hull_meV_per_atom": 65, "magnetic_order": "none"}, "notes_on_the_results": {"notes": ["Every transition is moved up by 0.40 eV, which makes the least direct gap 0.75 eV, as in HSE06. That is also its band gap.", "The transition across r²SCAN's least direct gap, at Γ, is forbidden or nearly so: its Kane energy 2|p|²/m is under 0.01 eV. The first transition at that point whose mean Kane energy is 1 eV or more lies 2.63 eV higher.", "Direct absorption that is under 1 per μm, but can still matter in a thick piece, begins at the least direct gap of 0.75 eV.", "Some polarisation reaches 1 per μm at 2.47 eV, and at 2.58 eV all of them do, a spread of 0.11 eV. By axis, it is first reached at 2.47 eV across c and 2.58 eV along c.", "Up to 8 eV, the mean ε₂, smoothed by 0.1 eV, has a peak of 13 at 4.7 eV.", "Light of 589 nm lies above the direct gap, so the index there is the real part of a complex one, which we haven't tested and which can change fast with the wavelength. The mean index rises by 0.2498 from 656 to 486 nm, for an Abbe number of 8.2, which doesn't count, since the crystal absorbs at or near those wavelengths.", "Sunlight (AM1.5G) offers 57.7 mA/cm² above the band gap of 0.75 eV, of which a film 500 nm thick on a mirror, with no reflection at its front, absorbs 11.5. With only the radiative loss of a perfect absorber with that gap, a film's efficiency would be 4.5%. That is as uncertain as the absorption near the edge.", "The shift exceeds the gap that it corrects, so the strength of the absorption near the edge is uncertain.", "The onsets share the error of HSE06's gap. In our tests on 27 semiconductors to which it gave under 1 eV, HSE06 missed the measured gap by 0.2 eV on average.", "The remaining notes are on the crystal's structure and ground state.", "In r²SCAN, a gap as narrow as this crystal's is often half the real one, or less."]}, "run_times": {"this_property": ["HSE06 single point with band energies (14 atoms, 128 k-points, bands at 1 k-point): 10 s on 16 vCPUs (AMD EPYC).", "r²SCAN single point with independent-particle optics (14 atoms, 216 k-points, 68 bands, k·p interpolation between the k-points): 32 s on 4 vCPUs (AMD EPYC).", "r²SCAN single point with independent-particle optics (14 atoms, 216 k-points, 1 k-point for the optics, 22 empty bands): 8 s on 4 vCPUs (AMD EPYC).", "Together these used 5.3 vCPU-minutes."]}}